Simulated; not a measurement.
{"formula": "Ba3AsN", "space_group": "Pnma", "property": "refractive index and optical absorption", "method": {"name": "r²SCAN+rVV10 by independent particles, moved to HSE06's gap, without excitons, local fields, phonons or spin–orbit coupling", "program": "dft", "known_error": "In our tests on 54 crystals with direct gaps over 1.2 eV, it missed the refractive index measured below the gap by 3% on average, while Abbe numbers were about a quarter too high, and absorption near the edge was often only half the measured."}, "notes": ["The onsets share the error of HSE06's gap. In our tests on 150 semiconductors to which it gave 1 to 4 eV, HSE06 missed the measured gap by 0.3 eV on average, and was up to about 1 eV too narrow in ionic ones."], "caution": "Some of these results are doubtful; see the notes after them.", "values": {"refractive_index_at_long_wavelengths": 2.71, "electronic_permittivity": 7.33, "refractive_index_at_589_nm": 3.16, "refractive_index_at_589_nm_by_polarisation": {"along a": 3.23, "along b": 3.12, "along c": 3.13}, "birefringence_at_long_wavelengths": 0.051, "birefringence_at_589_nm": 0.118, "abbe_number": null, "onset_of_direct_absorption_at_1_per_μm_eV": 1.74, "onset_above_band_gap_eV": 0.67, "onset_of_direct_absorption_at_10_per_μm_eV": 2.55, "direct_absorption_at_589_nm_per_μm": 3.3, "efficiency_of_an_ideal_solar_cell_0.5_μm_thick_by_direct_absorption_percent": 17.1}, "structure": {"cell": {"a": 7.679, "b": 10.74, "c": 7.496}, "sites": [["Ba", "4c", 0.0234, 0.25, 0.0759], ["Ba", "8d", 0.2056, 0.0406, 0.7045], ["As", "4c", 0.4534, 0.25, 0.9878], ["N", "4a", 0, 0, 0]], "relaxed_in": "r²SCAN+rVV10", "starting_structure": "a calculated one from the Alexandria database"}, "ground_state": {"method": "r²SCAN+rVV10", "program": "dft", "energy_above_hull_meV_per_atom": 26, "magnetic_order": "none"}, "notes_on_the_results": {"notes": ["Every transition is moved up by 0.55 eV, which makes the least direct gap 1.07 eV, as in HSE06. That is also its band gap.", "The transition across r²SCAN+rVV10's least direct gap, at Γ, is weak: its Kane energy 2|p|²/m is 0.01 eV, as a mean over polarisations (0.00 along a, 0.03 along b and 0.01 along c). That is summed over the 2 transitions within about 0.03 eV of the lowest. The first transition at that point whose mean Kane energy is 1 eV or more lies 1.33 eV higher.", "Direct absorption that is under 1 per μm, but can still matter in a thick piece, begins at the least direct gap of 1.07 eV.", "Some polarisation reaches 1 per μm at 1.68 eV, and at 1.91 eV all of them do, a spread of 0.23 eV. By axis, it is first reached at 1.82 eV along a, 1.68 eV along b and 1.91 eV along c.", "Up to 8 eV, the mean ε₂, smoothed by 0.1 eV, has a peak of 12 at 3.5 eV.", "Light of 589 nm lies above the direct gap, so the index there is the real part of a complex one, which we haven't tested and which can change fast with the wavelength. The mean index rises by 0.3475 from 656 to 486 nm, for an Abbe number of 6.2, which doesn't count, since the crystal absorbs at or near those wavelengths.", "Sunlight (AM1.5G) offers 44.9 mA/cm² above the band gap of 1.07 eV, of which a film 500 nm thick on a mirror, with no reflection at its front, absorbs 24.4. With only the radiative loss of a perfect absorber with that gap, a film's efficiency would be 17.1%. That is as uncertain as the absorption near the edge.", "The shift exceeds the gap that it corrects, so the strength of the absorption near the edge is uncertain.", "The remaining notes are on the crystal's structure and ground state.", "The crystal lies 26 meV per atom above another structure of this formula, one built by analogy with a form of Ba₃SbN, in space group P6_3/mmc.", "At its size, the gap in r²SCAN+rVV10 is typically 20 to 40% too narrow, by our tests, and can be under half the real one."]}, "run_times": {"this_property": ["HSE06 single point with band energies (20 atoms, 24 k-points, bands at 3 k-points): 40 s on 32 vCPUs (AMD EPYC).", "r²SCAN+rVV10 single point with independent-particle optics (20 atoms, 72 k-points, 36-point k-mesh for the optics, 268 bands, k·p interpolation between the k-points): 52 s on 16 vCPUs (AMD EPYC).", "r²SCAN+rVV10 single point with independent-particle optics (20 atoms, 72 k-points, 1 k-point for the optics, 92 empty bands): 30 s on 16 vCPUs (AMD EPYC).", "Together these used 43 vCPU-minutes."]}}